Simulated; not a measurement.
{"material": "amorphous SiO₂/largely crystalline HfO₂ with an oxide layer of 75% Mg and 25% La", "family": "dipole layers between amorphous silica and largely crystalline hafnia", "design": {"dopant": "La", "codopant": "Mg", "share": 75}, "added_cations_1e14_per_cm2": {"La": 1.81, "Mg": 5.44}, "method": "Learned potentials made this structure. NEP89 quenched the two films, and PET-MAD relaxed them, and then, with every mass set to 25 u, melted the middle of the stack at 5000 K, held it at 3200 K for 4.5 ps, cooled it to 1400 K in 9 ps and then to 100 K, and relaxed it. r²SCAN at 500 eV (PAW, Γ point, dipole correction) then relaxed it for up to 12 steps, towards 0.12 eV/Å. Atoms tagged 0 stayed where the potentials put them, and those tagged 2 moved as one body. The undoped stacks' and crystalline oxides' values were calculated beforehand in the DFT code, with the same PAW files. A threshold shift is the vacuum step of a blank, which is the same stack with a layer of HfO₂, less this stack's.", "check_against_measurements": "This method missed its check: for six elements, differences between mean shifts were 0.32 V off, where 0.25 was allowed and predicting no change gives 0.44. That supports a large change's direction, and not its size. The other quantities are unchecked.", "limits": "There is no silicon channel, gate metal or fixed charge, and the layer was put at the interface by hand. The potentials have no explicit long-range electrostatics. PET-MAD's energies favour large dipoles more than r²SCAN's do, so it probably exaggerates differences between layers. The slab's free faces can set its gap. The melt's height is fixed by an assumed volume for each oxide, which the added thickness mostly repeats.", "note": "This is one small glass. Its step scatters from glass to glass by 0.6 to 1.2 V, depending on the layer, so only the mean of many is a prediction. A state's shares are as the DFT code divides it among the atoms, and another division would give other shares.", "zero_of_the_shifts": "The blank only adds HfO₂ to HfO₂, which should shift nothing, yet its vacuum step lies 0.26 ± 0.05 V from that of the stack with no layer, for an unknown cause. So the zero of these shifts is unsure by about that much, and those from the blank were mostly more negative than the measured ones.", "threshold_shift_of_all_cells_V": {"mean": -0.414, "standard_error": 0.083, "cells": 127, "mean_from_the_stack_with_no_layer": -0.152}, "r2SCAN": {"vacuum_step_hafnia_less_silica_eV": 1.477, "slab_gap_eV": 2.475, "highest_filled_state_shares": {"O": 0.96, "Si": 0.0, "Hf": 0.04, "Mg": 0.0, "La": 0.0}, "lowest_empty_state_shares": {"O": 0.17, "Si": 0.05, "Hf": 0.0, "Mg": 0.0, "La": 0.78}, "threshold_shift_V": -2.503, "largest_force_left_eV_per_angstrom": 0.072, "dopants": {"La": {"effective_coordination_number": 3.82, "oxygen_bond_angstrom": 2.343, "share_of_its_oxygens_on_Si": 0.75, "share_of_its_oxygens_on_Hf": 0.25}, "Mg": {"effective_coordination_number": 4.03, "oxygen_bond_angstrom": 2.016, "share_of_its_oxygens_on_Si": 0.59, "share_of_its_oxygens_on_Hf": 0.55}}, "Si_O_Si_bridges": 40, "oxygens_on_one_Si": 17, "O_O_bonds": 0}, "structure_from_the_learned_potentials": {"cell_angstrom": [10.5, 10.5, 28.0], "elements": "O Si O Si O O O O O O Si O Si O O O O Si O Si O O O Si O O Si O O O O Si Si Si O O Si O Si O O O O O O O Si Si Si O Si O Si Si O Si O O O O Si O Si Si O O O O O O Si O O Hf O O O O O O O Hf O O Hf O O Hf Hf Hf Hf O O O O O Hf O O O O O Hf O Hf Hf Hf O Hf O Hf Hf O O O Hf O Hf Hf O O O O Hf O O O O O O Hf O O Hf O O Hf O O Hf Hf O O O Mg O La O O O Mg O O O Mg O O La Mg Mg Mg", "tags": "10001100010110110101101110011001111100011100111000100111100001000000010011211212221112221112221121211221212112211211211221221222211222112112221111111111111111111", "positions_angstrom": [[1.637, 3.4, 10.023], [8.499, 0.38, 6.33], [6.005, 5.307, 7.922], [9.253, 5.872, 6.865], [8.604, 1.113, 10.826], [6.965, 3.682, 9.733], [2.183, 1.842, 8.111], [8.112, 10.235, 7.773], [0.698, 2.908, 6.19], [6.208, 8.956, 9.131], [9.8, 2.844, 7.037], [9.31, 5.373, 10.382], [1.013, 2.045, 9.314], [5.594, 0.103, 7.304], [3.533, 2.053, 11.338], [10.018, 2.188, 15.484], [1.512, 9.627, 7.779], [6.54, 8.408, 10.638], [10.091, 1.973, 8.374], [9.194, 6.894, 9.753], [4.268, 3.939, 9.643], [7.318, 10.379, 5.318], [6.296, 0.9, 9.707], [3.145, 3.567, 10.826], [6.889, 9.684, 11.573], [7.854, 5.862, 6.032], [1.434, 7.113, 6.016], [0.277, 9.006, 12.469], [3.039, 8.624, 9.657], [1.994, 0.681, 5.75], [9.397, 4.352, 7.404], [0.759, 7.681, 11.761], [9.881, 2.805, 13.829], [5.992, 9.65, 15.301], [0.375, 6.194, 12.359], [5.132, 7.698, 11.128], [5.011, 2.874, 6.115], [5.503, 6.865, 5.815], [4.252, 7.87, 5.822], [7.849, 7.486, 10.449], [2.43, 7.579, 11.878], [9.617, 1.272, 13.337], [9.069, 6.907, 8.128], [4.816, 9.271, 5.107], [0.065, 7.648, 10.229], [3.066, 4.462, 12.141], [7.895, 5.31, 14.304], [2.5, 8.381, 8.171], [2.096, 2.129, 6.506], [8.59, 2.023, 6.308], [3.644, 8.389, 11.21], [5.71, 4.23, 5.534], [5.738, 3.947, 8.798], [9.624, 5.245, 12.002], [4.899, 0.138, 14.562], [7.088, 0.793, 11.271], [1.084, 0.822, 10.313], [1.685, 7.072, 7.635], [0.053, 6.23, 5.897], [9.991, 10.393, 6.024], [1.025, 9.971, 6.249], [8.391, 5.847, 12.866], [6.66, 10.376, 8.485], [6.28, 5.552, 6.321], [3.852, 8.416, 7.289], [5.303, 1.534, 5.233], [3.381, 3.003, 6.081], [5.571, 2.79, 7.66], [1.128, 8.597, 5.421], [0.82, 3.569, 13.82], [5.718, 0.02, 5.68], [2.946, 6.941, 5.33], [2.449, 8.02, 17.418], [6.638, 0.763, 18.514], [6.434, 9.224, 21.074], [9.684, 4.46, 17.101], [7.466, 9.576, 14.773], [6.431, 3.977, 21.075], [8.539, 3.776, 14.453], [8.184, 3.651, 22.886], [8.183, 8.903, 22.886], [4.681, 5.092, 21.368], [4.222, 2.797, 14.366], [1.623, 5.125, 18.911], [8.331, 2.735, 16.598], [9.932, 9.225, 21.07], [1.19, 1.209, 22.833], [8.182, 10.34, 21.36], [0.968, 3.75, 17.615], [3.26, 6.368, 18.571], [5.884, 6.348, 16.074], [9.935, 1.251, 20.879], [4.684, 1.209, 22.833], [2.93, 3.978, 21.076], [6.647, 2.221, 15.569], [7.98, 5.22, 19.249], [4.684, 10.339, 21.361], [4.704, 5.087, 19.286], [1.181, 3.649, 22.893], [0.614, 1.908, 17.918], [4.187, 5.869, 16.842], [6.433, 6.502, 20.884], [2.932, 7.755, 22.465], [6.278, 5.093, 14.318], [2.932, 2.502, 22.46], [2.629, 4.213, 14.146], [9.933, 2.505, 22.461], [8.177, 6.346, 15.507], [1.371, 1.14, 16.0], [1.178, 8.902, 22.887], [1.182, 5.09, 21.368], [9.862, 9.852, 18.136], [5.228, 2.396, 17.906], [2.935, 1.255, 20.873], [8.041, 9.993, 19.239], [8.621, 6.222, 17.612], [4.678, 3.649, 22.889], [3.097, 9.614, 18.594], [4.699, 1.646, 16.09], [9.936, 3.974, 21.074], [8.176, 1.212, 22.83], [2.184, 0.645, 14.312], [1.189, 6.462, 22.837], [1.181, 10.341, 21.36], [0.191, 10.004, 16.22], [2.937, 6.505, 20.881], [2.931, 9.23, 21.078], [9.932, 6.501, 20.883], [8.184, 6.461, 22.839], [4.862, 10.451, 19.263], [6.323, 4.017, 18.733], [6.431, 1.252, 20.874], [4.684, 8.899, 22.886], [6.434, 7.753, 22.465], [3.096, 0.402, 16.964], [9.584, 7.918, 17.905], [9.933, 7.757, 22.462], [2.53, 6.09, 14.657], [5.205, 8.164, 15.35], [6.431, 2.504, 22.458], [8.184, 5.091, 21.366], [4.683, 6.458, 22.843], [1.168, 9.945, 19.141], [9.56, 3.622, 12.148], [6.151, 3.022, 13.818], [4.309, 7.984, 19.096], [3.762, 0.624, 9.688], [5.834, 10.395, 16.805], [6.94, 4.589, 16.945], [6.794, 7.188, 17.659], [10.253, 0.281, 11.767], [3.812, 9.905, 11.707], [8.459, 0.702, 17.042], [6.411, 1.794, 12.291], [3.745, 0.946, 13.13], [7.71, 2.529, 18.582], [2.228, 3.23, 16.128], [2.661, 8.216, 15.191], [6.227, 7.92, 19.396], [8.535, 3.081, 10.516], [9.042, 0.123, 15.06]]}, "structure_after_r2SCAN": {"cell_angstrom": [10.5, 10.5, 28.0], "elements": "O Si O Si O O O O O O Si O Si O O O O Si O Si O O O Si O O Si O O O O Si Si Si O O Si O Si O O O O O O O Si Si Si O Si O Si Si O Si O O O O Si O Si Si O O O O O O Si O O Hf O O O O O O O Hf O O Hf O O Hf Hf Hf Hf O O O O O Hf O O O O O Hf O Hf Hf Hf O Hf O Hf Hf O O O Hf O Hf Hf O O O O Hf O O O O O O Hf O O Hf O O Hf O O Hf Hf O O O Mg O La O O O Mg O O O Mg O O La Mg Mg Mg", "tags": "10001100010110110101101110011001111100011100111000100111100001000000010011211212221112221112221121211221212112211211211221221222211222112112221111111111111111111", "positions_angstrom": [[1.669, 3.36, 10.039], [8.499, 0.38, 6.33], [6.005, 5.307, 7.922], [9.253, 5.872, 6.865], [8.638, 0.771, 10.668], [6.966, 3.674, 9.724], [2.183, 1.842, 8.111], [8.112, 10.235, 7.773], [0.698, 2.908, 6.19], [6.24, 8.922, 9.094], [9.8, 2.844, 7.037], [9.419, 5.338, 10.216], [1.0, 2.039, 9.318], [5.594, 0.103, 7.304], [3.624, 2.022, 11.278], [10.162, 2.019, 15.252], [1.512, 9.627, 7.779], [6.527, 8.308, 10.586], [10.091, 1.973, 8.374], [9.227, 6.875, 9.737], [4.26, 3.955, 9.589], [7.318, 10.379, 5.318], [6.271, 0.847, 9.726], [3.191, 3.546, 10.8], [6.778, 9.558, 11.592], [7.854, 5.862, 6.032], [1.434, 7.113, 6.016], [0.322, 8.853, 12.521], [3.031, 8.582, 9.644], [1.994, 0.681, 5.75], [9.397, 4.352, 7.404], [0.796, 7.565, 11.741], [10.015, 2.648, 13.642], [6.104, 9.494, 15.022], [0.467, 6.035, 12.218], [5.123, 7.58, 11.034], [5.011, 2.874, 6.115], [5.503, 6.865, 5.815], [4.252, 7.87, 5.822], [7.864, 7.432, 10.429], [2.468, 7.507, 11.842], [9.655, 1.151, 13.116], [9.069, 6.907, 8.128], [4.816, 9.271, 5.107], [0.078, 7.668, 10.221], [3.177, 4.444, 12.103], [8.033, 5.169, 14.097], [2.5, 8.381, 8.171], [2.096, 2.129, 6.506], [8.59, 2.023, 6.308], [3.669, 8.318, 11.168], [5.71, 4.23, 5.534], [5.738, 3.947, 8.798], [9.73, 5.087, 11.797], [5.056, 0.041, 14.291], [7.148, 0.589, 11.226], [1.138, 0.77, 10.258], [1.685, 7.072, 7.635], [0.053, 6.23, 5.897], [9.991, 10.393, 6.024], [1.025, 9.971, 6.249], [8.47, 5.671, 12.63], [6.66, 10.376, 8.485], [6.28, 5.552, 6.321], [3.852, 8.416, 7.289], [5.303, 1.534, 5.233], [3.381, 3.003, 6.081], [5.571, 2.79, 7.66], [1.128, 8.597, 5.421], [0.983, 3.352, 13.577], [5.718, 0.02, 5.68], [2.946, 6.941, 5.33], [2.59, 7.865, 17.198], [6.826, 0.597, 18.262], [6.628, 9.064, 20.792], [9.835, 4.292, 16.874], [7.576, 9.419, 14.472], [6.625, 3.817, 20.793], [8.718, 3.659, 14.259], [8.378, 3.491, 22.604], [8.378, 8.742, 22.605], [4.876, 4.931, 21.087], [4.276, 2.664, 14.238], [1.764, 4.971, 18.709], [8.478, 2.587, 16.363], [10.126, 9.065, 20.788], [1.384, 1.049, 22.552], [8.376, 10.18, 21.078], [1.023, 3.542, 17.536], [3.419, 6.185, 18.306], [6.004, 6.233, 15.836], [10.13, 1.09, 20.597], [4.878, 1.049, 22.551], [3.124, 3.818, 20.794], [6.786, 2.098, 15.334], [8.172, 5.07, 18.973], [4.878, 10.179, 21.079], [4.879, 4.925, 18.995], [1.375, 3.489, 22.612], [0.625, 1.667, 17.71], [4.319, 5.666, 16.542], [6.627, 6.341, 20.602], [3.126, 7.595, 22.183], [6.414, 4.959, 14.101], [3.126, 2.342, 22.179], [2.678, 4.144, 14.106], [10.127, 2.344, 22.18], [8.356, 6.218, 15.262], [1.484, 1.003, 15.823], [1.372, 8.742, 22.606], [1.377, 4.93, 21.086], [10.037, 9.736, 17.929], [5.412, 2.225, 17.69], [3.129, 1.095, 20.591], [8.222, 9.828, 18.971], [8.784, 6.097, 17.355], [4.872, 3.489, 22.607], [3.281, 9.434, 18.37], [4.873, 1.472, 15.919], [10.13, 3.814, 20.793], [8.37, 1.052, 22.549], [2.219, 0.399, 14.127], [1.383, 6.302, 22.555], [1.375, 10.181, 21.078], [0.357, 9.827, 15.99], [3.131, 6.345, 20.599], [3.125, 9.069, 20.797], [10.126, 6.341, 20.602], [8.378, 6.301, 22.557], [5.062, 10.255, 18.978], [6.521, 3.874, 18.493], [6.625, 1.092, 20.593], [4.878, 8.739, 22.605], [6.628, 7.593, 22.184], [3.232, 0.267, 16.735], [9.74, 7.797, 17.643], [10.127, 7.597, 22.181], [2.406, 6.009, 14.54], [5.307, 8.03, 15.078], [6.625, 2.344, 22.177], [8.379, 4.931, 21.084], [4.877, 6.298, 22.561], [1.36, 9.79, 18.885], [9.684, 3.47, 11.937], [6.187, 2.954, 13.676], [4.488, 7.786, 18.809], [3.717, 0.578, 9.649], [5.983, 10.234, 16.532], [7.099, 4.454, 16.698], [6.956, 7.047, 17.397], [10.325, 0.092, 11.648], [3.852, 9.838, 11.633], [8.591, 0.538, 16.772], [6.759, 1.861, 12.106], [3.747, 0.867, 13.048], [7.885, 2.371, 18.329], [2.236, 3.116, 16.0], [2.534, 8.188, 14.992], [6.392, 7.764, 19.139], [8.21, 2.806, 10.816], [9.161, -0.078, 14.855]]}, "run_times": ["melt and quench of 2 cells with the learned potential PET-MAD, 64 runs (161 atoms): 1,964 to 5,217 s each on 4 vCPUs (AMD EPYC, Intel Xeon).", "r²SCAN relaxation, 127 runs (161 atoms): 102 to 968 s each on 16 vCPUs (AMD EPYC, Intel Xeon).", "HSE06 single point, 4 runs (161 atoms): 380 to 702 s each on 16 vCPUs (AMD EPYC, Intel Xeon)."]}